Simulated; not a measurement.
{"series": "A film of a polar (Pca2₁) fluorite-type crystal (001), 8 cation planes thick, at the polar bulk's lattice, between VO₂-ended SrVO₃(001) electrodes", "what_changes": "the film", "about": "These values are gathered from the members' own records, and the series may have further members that aren't given here. A pair of members is compared in the methods that have both. The methods disagree on it if two put it in opposite orders, each by more than any stated margin, and it's otherwise too close to tell if one is within that margin. Signs are counted likewise. A percentage is null where the mean size is within the margin. Agreement between methods doesn't show that they're right.", "quantities": [{"quantity": "the electron barrier with the polarisation pointing away from the electrode, where HSE06 was also run in the whole stack, in eV", "methods_and_checks": ["Each is a shorted, periodic stack at 0 K, relaxed in r²SCAN+rVV10 in VASP from one domain, with interfaces that the learned potential PET-MAD proposed. The other methods are single points on that structure. The electrodes are strained onto the film, by amounts and in cells that can differ between members. An alloy is one ordered arrangement. A stack with an electrode of pure Fe, Co or Ni has collinear spin, and any other has no spin, even if it's magnetic. A barrier is the distance from the Fermi level to the film's band edge, extrapolated to its outermost cations along the straight line of the electrostatic potential at its middle's atoms, whose slope is the field. In a polar (001) fluorite that line is fitted with a tail from each face, which falls to 31% a plane, so its field is the one that the middle would have without the faces' distortions. The values with HSE06's edges are r²SCAN+rVV10's, moved by HSE06's shift of the edge in the film's bulk, so for one bulk their changes are r²SCAN+rVV10's own. These ideal interfaces miss our marks against measured ones, which are rough, oxidised and full of defects. Our 52 barriers with HSE06's edges are a mean of 0.6 eV (28%) off, counting three that we couldn't calculate as wholly wrong, and their changes between electrodes 0.47 eV (94%), with 71% of signs right. In GaN the Fermi level always came out too near the valence band, by up to 1.2 eV. In our own tests, HSE06 in the whole stack differed from its edges alone by a mean of 0.15 eV, and by up to 0.7 (25%). An electrode twice as thick moved two stacks' barriers by up to 0.07 eV (3%), and Quantum ESPRESSO matched VASP's PBEsol barriers to a mean of 0.01 eV (under 1%). Faces of nearly the same energy can have very different barriers, and the search can miss a lower one. Between HfO₂, Hf₀.₅Zr₀.₅O₂ and ZrO₂ on one electrode, beyond the usual shift between those films, 30% of the barriers differed by over 0.25 eV (14% of their mean), and the worst by 2.5 eV, which can reverse the change on switching. So such a difference may come from the face that was found, and not from the film or electrode."], "members": [{"member": "HfO₂", "note": "Its cell has 26 Å², with an electrode strained by up to 7%. It has doubts on a distorted electrode and spin.", "HSE06's edges on r²SCAN+rVV10's line-up": 2.82, "HSE06 in the whole stack": 2.87}, {"member": "ZrO₂", "note": "Its cell has 27 Å², with an electrode strained by up to 6%. It has doubts on a distorted electrode and spin.", "HSE06's edges on r²SCAN+rVV10's line-up": 1.65, "HSE06 in the whole stack": 2.05}], "agreement": {"margin": 0.05, "HSE06 in the whole stack against HSE06's edges on r²SCAN+rVV10's line-up": {"on_each_member's_sign": {"agree": 2, "disagree": 0}, "on_each_pair's_order": {"agree": 1, "disagree": 0}, "mean_difference": 0.225, "mean_absolute_difference_as_percent_of_the_mean_size": 10.1, "mean_absolute_difference_in_changes_between_members_as_percent_of_their_mean_size": 29.9}}}, {"quantity": "the electron barrier with the polarisation pointing towards the electrode, where HSE06 was also run in the whole stack, in eV", "methods_and_checks": ["Each is a shorted, periodic stack at 0 K, relaxed in r²SCAN+rVV10 in VASP from one domain, with interfaces that the learned potential PET-MAD proposed. The other methods are single points on that structure. The electrodes are strained onto the film, by amounts and in cells that can differ between members. An alloy is one ordered arrangement. A stack with an electrode of pure Fe, Co or Ni has collinear spin, and any other has no spin, even if it's magnetic. A barrier is the distance from the Fermi level to the film's band edge, extrapolated to its outermost cations along the straight line of the electrostatic potential at its middle's atoms, whose slope is the field. In a polar (001) fluorite that line is fitted with a tail from each face, which falls to 31% a plane, so its field is the one that the middle would have without the faces' distortions. The values with HSE06's edges are r²SCAN+rVV10's, moved by HSE06's shift of the edge in the film's bulk, so for one bulk their changes are r²SCAN+rVV10's own. These ideal interfaces miss our marks against measured ones, which are rough, oxidised and full of defects. Our 52 barriers with HSE06's edges are a mean of 0.6 eV (28%) off, counting three that we couldn't calculate as wholly wrong, and their changes between electrodes 0.47 eV (94%), with 71% of signs right. In GaN the Fermi level always came out too near the valence band, by up to 1.2 eV. In our own tests, HSE06 in the whole stack differed from its edges alone by a mean of 0.15 eV, and by up to 0.7 (25%). An electrode twice as thick moved two stacks' barriers by up to 0.07 eV (3%), and Quantum ESPRESSO matched VASP's PBEsol barriers to a mean of 0.01 eV (under 1%). Faces of nearly the same energy can have very different barriers, and the search can miss a lower one. Between HfO₂, Hf₀.₅Zr₀.₅O₂ and ZrO₂ on one electrode, beyond the usual shift between those films, 30% of the barriers differed by over 0.25 eV (14% of their mean), and the worst by 2.5 eV, which can reverse the change on switching. So such a difference may come from the face that was found, and not from the film or electrode."], "members": [{"member": "HfO₂", "note": "Its cell has 26 Å², with an electrode strained by up to 7%. It has doubts on a distorted electrode and spin.", "HSE06's edges on r²SCAN+rVV10's line-up": 3.67, "HSE06 in the whole stack": 3.69}, {"member": "ZrO₂", "note": "Its cell has 27 Å², with an electrode strained by up to 6%. It has doubts on a distorted electrode and spin.", "HSE06's edges on r²SCAN+rVV10's line-up": 3.02, "HSE06 in the whole stack": 3.11}], "agreement": {"margin": 0.05, "HSE06 in the whole stack against HSE06's edges on r²SCAN+rVV10's line-up": {"on_each_member's_sign": {"agree": 2, "disagree": 0}, "on_each_pair's_order": {"agree": 1, "disagree": 0}, "mean_difference": 0.055, "mean_absolute_difference_as_percent_of_the_mean_size": 1.6, "mean_absolute_difference_in_changes_between_members_as_percent_of_their_mean_size": 10.8}}}, {"quantity": "the electron barrier at the top electrode, with the polarisation pointing towards it, with HSE06's band edges, in eV", "methods_and_checks": ["Each is a shorted, periodic stack at 0 K, relaxed in r²SCAN+rVV10 in VASP from one domain, with interfaces that the learned potential PET-MAD proposed. The other methods are single points on that structure. The electrodes are strained onto the film, by amounts and in cells that can differ between members. An alloy is one ordered arrangement. A stack with an electrode of pure Fe, Co or Ni has collinear spin, and any other has no spin, even if it's magnetic. A barrier is the distance from the Fermi level to the film's band edge, extrapolated to its outermost cations along the straight line of the electrostatic potential at its middle's atoms, whose slope is the field. In a polar (001) fluorite that line is fitted with a tail from each face, which falls to 31% a plane, so its field is the one that the middle would have without the faces' distortions. The values with HSE06's edges are r²SCAN+rVV10's, moved by HSE06's shift of the edge in the film's bulk, so for one bulk their changes are r²SCAN+rVV10's own. These ideal interfaces miss our marks against measured ones, which are rough, oxidised and full of defects. Our 52 barriers with HSE06's edges are a mean of 0.6 eV (28%) off, counting three that we couldn't calculate as wholly wrong, and their changes between electrodes 0.47 eV (94%), with 71% of signs right. In GaN the Fermi level always came out too near the valence band, by up to 1.2 eV. In our own tests, HSE06 in the whole stack differed from its edges alone by a mean of 0.15 eV, and by up to 0.7 (25%). An electrode twice as thick moved two stacks' barriers by up to 0.07 eV (3%), and Quantum ESPRESSO matched VASP's PBEsol barriers to a mean of 0.01 eV (under 1%). Faces of nearly the same energy can have very different barriers, and the search can miss a lower one. Between HfO₂, Hf₀.₅Zr₀.₅O₂ and ZrO₂ on one electrode, beyond the usual shift between those films, 30% of the barriers differed by over 0.25 eV (14% of their mean), and the worst by 2.5 eV, which can reverse the change on switching. So such a difference may come from the face that was found, and not from the film or electrode."], "members": [{"member": "HfO₂", "note": "Its cell has 26 Å², with an electrode strained by up to 7%. It has doubts on a distorted electrode and spin.", "HSE06's edges on r²SCAN+rVV10's line-up": 3.67}, {"member": "Hf₀.₅Zr₀.₅O₂", "note": "Its cell has 26 Å², with an electrode strained by up to 7%. It has doubts on a distorted electrode and spin.", "HSE06's edges on r²SCAN+rVV10's line-up": 3.31}, {"member": "ZrO₂", "note": "Its cell has 27 Å², with an electrode strained by up to 6%. It has doubts on a distorted electrode and spin.", "HSE06's edges on r²SCAN+rVV10's line-up": 3.02}]}, {"quantity": "the electron barrier at the top electrode, with the polarisation pointing towards it, in eV", "methods_and_checks": ["Each is a shorted, periodic stack at 0 K, relaxed in r²SCAN+rVV10 in VASP from one domain, with interfaces that the learned potential PET-MAD proposed. The other methods are single points on that structure. The electrodes are strained onto the film, by amounts and in cells that can differ between members. An alloy is one ordered arrangement. A stack with an electrode of pure Fe, Co or Ni has collinear spin, and any other has no spin, even if it's magnetic. A barrier is the distance from the Fermi level to the film's band edge, extrapolated to its outermost cations along the straight line of the electrostatic potential at its middle's atoms, whose slope is the field. In a polar (001) fluorite that line is fitted with a tail from each face, which falls to 31% a plane, so its field is the one that the middle would have without the faces' distortions. These ideal interfaces miss our marks against measured ones, which are rough, oxidised and full of defects. Our 52 barriers with HSE06's edges are a mean of 0.6 eV (28%) off, counting three that we couldn't calculate as wholly wrong, and their changes between electrodes 0.47 eV (94%), with 71% of signs right. In GaN the Fermi level always came out too near the valence band, by up to 1.2 eV. In our own tests, HSE06 in the whole stack differed from its edges alone by a mean of 0.15 eV, and by up to 0.7 (25%). An electrode twice as thick moved two stacks' barriers by up to 0.07 eV (3%), and Quantum ESPRESSO matched VASP's PBEsol barriers to a mean of 0.01 eV (under 1%). Faces of nearly the same energy can have very different barriers, and the search can miss a lower one. Between HfO₂, Hf₀.₅Zr₀.₅O₂ and ZrO₂ on one electrode, beyond the usual shift between those films, 30% of the barriers differed by over 0.25 eV (14% of their mean), and the worst by 2.5 eV, which can reverse the change on switching. So such a difference may come from the face that was found, and not from the film or electrode."], "members": [{"member": "HfO₂", "note": "Its cell has 26 Å², with an electrode strained by up to 7%. It has doubts on a distorted electrode and spin.", "r²SCAN+rVV10": 3.25, "PBEsol": 2.91, "LDA": 2.85, "RPBE": 3.06}, {"member": "Hf₀.₅Zr₀.₅O₂", "note": "Its cell has 26 Å², with an electrode strained by up to 7%. It has doubts on a distorted electrode and spin.", "r²SCAN+rVV10": 2.89, "PBEsol": 2.56, "LDA": 2.55, "RPBE": 2.65}, {"member": "ZrO₂", "note": "Its cell has 27 Å², with an electrode strained by up to 6%. It has doubts on a distorted electrode and spin.", "r²SCAN+rVV10": 2.62, "PBEsol": 2.31, "LDA": 2.31, "RPBE": 2.37}], "agreement": {"margin": 0.05, "all methods": {"on_each_member's_sign": {"agree": 3, "disagree": 0}, "on_each_pair's_order": {"agree": 3, "disagree": 0}}, "PBEsol against r²SCAN+rVV10": {"on_each_member's_sign": {"agree": 3, "disagree": 0}, "on_each_pair's_order": {"agree": 3, "disagree": 0}, "mean_difference": -0.327, "mean_absolute_difference_as_percent_of_the_mean_size": 11.2, "mean_absolute_difference_in_changes_between_members_as_percent_of_their_mean_size": 4.8}, "LDA against r²SCAN+rVV10": {"on_each_member's_sign": {"agree": 3, "disagree": 0}, "on_each_pair's_order": {"agree": 3, "disagree": 0}, "mean_difference": -0.35, "mean_absolute_difference_as_percent_of_the_mean_size": 12.0, "mean_absolute_difference_in_changes_between_members_as_percent_of_their_mean_size": 14.3}, "RPBE against r²SCAN+rVV10": {"on_each_member's_sign": {"agree": 3, "disagree": 0}, "on_each_pair's_order": {"agree": 3, "disagree": 0}, "mean_difference": -0.227, "mean_absolute_difference_as_percent_of_the_mean_size": 7.8, "mean_absolute_difference_in_changes_between_members_as_percent_of_their_mean_size": 9.5}}}, {"quantity": "the electron barrier at the top electrode, with the polarisation pointing away from it, with HSE06's band edges, in eV", "methods_and_checks": ["Each is a shorted, periodic stack at 0 K, relaxed in r²SCAN+rVV10 in VASP from one domain, with interfaces that the learned potential PET-MAD proposed. The other methods are single points on that structure. The electrodes are strained onto the film, by amounts and in cells that can differ between members. An alloy is one ordered arrangement. A stack with an electrode of pure Fe, Co or Ni has collinear spin, and any other has no spin, even if it's magnetic. A barrier is the distance from the Fermi level to the film's band edge, extrapolated to its outermost cations along the straight line of the electrostatic potential at its middle's atoms, whose slope is the field. In a polar (001) fluorite that line is fitted with a tail from each face, which falls to 31% a plane, so its field is the one that the middle would have without the faces' distortions. The values with HSE06's edges are r²SCAN+rVV10's, moved by HSE06's shift of the edge in the film's bulk, so for one bulk their changes are r²SCAN+rVV10's own. These ideal interfaces miss our marks against measured ones, which are rough, oxidised and full of defects. Our 52 barriers with HSE06's edges are a mean of 0.6 eV (28%) off, counting three that we couldn't calculate as wholly wrong, and their changes between electrodes 0.47 eV (94%), with 71% of signs right. In GaN the Fermi level always came out too near the valence band, by up to 1.2 eV. In our own tests, HSE06 in the whole stack differed from its edges alone by a mean of 0.15 eV, and by up to 0.7 (25%). An electrode twice as thick moved two stacks' barriers by up to 0.07 eV (3%), and Quantum ESPRESSO matched VASP's PBEsol barriers to a mean of 0.01 eV (under 1%). Faces of nearly the same energy can have very different barriers, and the search can miss a lower one. Between HfO₂, Hf₀.₅Zr₀.₅O₂ and ZrO₂ on one electrode, beyond the usual shift between those films, 30% of the barriers differed by over 0.25 eV (14% of their mean), and the worst by 2.5 eV, which can reverse the change on switching. So such a difference may come from the face that was found, and not from the film or electrode."], "members": [{"member": "HfO₂", "note": "Its cell has 26 Å², with an electrode strained by up to 7%. It has doubts on a distorted electrode and spin.", "HSE06's edges on r²SCAN+rVV10's line-up": 2.82}, {"member": "Hf₀.₅Zr₀.₅O₂", "note": "Its cell has 26 Å², with an electrode strained by up to 7%. It has doubts on a distorted electrode and spin.", "HSE06's edges on r²SCAN+rVV10's line-up": 2.98}, {"member": "ZrO₂", "note": "Its cell has 27 Å², with an electrode strained by up to 6%. It has doubts on a distorted electrode and spin.", "HSE06's edges on r²SCAN+rVV10's line-up": 1.65}]}, {"quantity": "the electron barrier at the top electrode, with the polarisation pointing away from it, in eV", "methods_and_checks": ["Each is a shorted, periodic stack at 0 K, relaxed in r²SCAN+rVV10 in VASP from one domain, with interfaces that the learned potential PET-MAD proposed. The other methods are single points on that structure. The electrodes are strained onto the film, by amounts and in cells that can differ between members. An alloy is one ordered arrangement. A stack with an electrode of pure Fe, Co or Ni has collinear spin, and any other has no spin, even if it's magnetic. A barrier is the distance from the Fermi level to the film's band edge, extrapolated to its outermost cations along the straight line of the electrostatic potential at its middle's atoms, whose slope is the field. In a polar (001) fluorite that line is fitted with a tail from each face, which falls to 31% a plane, so its field is the one that the middle would have without the faces' distortions. These ideal interfaces miss our marks against measured ones, which are rough, oxidised and full of defects. Our 52 barriers with HSE06's edges are a mean of 0.6 eV (28%) off, counting three that we couldn't calculate as wholly wrong, and their changes between electrodes 0.47 eV (94%), with 71% of signs right. In GaN the Fermi level always came out too near the valence band, by up to 1.2 eV. In our own tests, HSE06 in the whole stack differed from its edges alone by a mean of 0.15 eV, and by up to 0.7 (25%). An electrode twice as thick moved two stacks' barriers by up to 0.07 eV (3%), and Quantum ESPRESSO matched VASP's PBEsol barriers to a mean of 0.01 eV (under 1%). Faces of nearly the same energy can have very different barriers, and the search can miss a lower one. Between HfO₂, Hf₀.₅Zr₀.₅O₂ and ZrO₂ on one electrode, beyond the usual shift between those films, 30% of the barriers differed by over 0.25 eV (14% of their mean), and the worst by 2.5 eV, which can reverse the change on switching. So such a difference may come from the face that was found, and not from the film or electrode."], "members": [{"member": "HfO₂", "note": "Its cell has 26 Å², with an electrode strained by up to 7%. It has doubts on a distorted electrode and spin.", "r²SCAN+rVV10": 2.39, "PBEsol": 2.09, "LDA": 2.04, "RPBE": 2.22}, {"member": "Hf₀.₅Zr₀.₅O₂", "note": "Its cell has 26 Å², with an electrode strained by up to 7%. It has doubts on a distorted electrode and spin.", "r²SCAN+rVV10": 2.55, "PBEsol": 2.21, "LDA": 2.21, "RPBE": 2.29}, {"member": "ZrO₂", "note": "Its cell has 27 Å², with an electrode strained by up to 6%. It has doubts on a distorted electrode and spin.", "r²SCAN+rVV10": 1.24, "PBEsol": 0.94, "LDA": 0.94, "RPBE": 1.03}], "agreement": {"margin": 0.05, "all methods": {"on_each_member's_sign": {"agree": 3, "disagree": 0}, "on_each_pair's_order": {"agree": 3, "disagree": 0}}, "PBEsol against r²SCAN+rVV10": {"on_each_member's_sign": {"agree": 3, "disagree": 0}, "on_each_pair's_order": {"agree": 3, "disagree": 0}, "mean_difference": -0.313, "mean_absolute_difference_as_percent_of_the_mean_size": 15.2, "mean_absolute_difference_in_changes_between_members_as_percent_of_their_mean_size": 3.1}, "LDA against r²SCAN+rVV10": {"on_each_member's_sign": {"agree": 3, "disagree": 0}, "on_each_pair's_order": {"agree": 3, "disagree": 0}, "mean_difference": -0.33, "mean_absolute_difference_as_percent_of_the_mean_size": 16.0, "mean_absolute_difference_in_changes_between_members_as_percent_of_their_mean_size": 3.8}, "RPBE against r²SCAN+rVV10": {"on_each_member's_sign": {"agree": 3, "disagree": 0}, "on_each_pair's_order": {"agree": 3, "disagree": 0}, "mean_difference": -0.213, "mean_absolute_difference_as_percent_of_the_mean_size": 10.4, "mean_absolute_difference_in_changes_between_members_as_percent_of_their_mean_size": 6.9}}}, {"quantity": "the upward polarisation in the film's middle, as a share of the bulk's at the same strain, after relaxing from the upward state", "methods_and_checks": ["Each is a shorted, periodic stack at 0 K, relaxed in r²SCAN+rVV10 in VASP from one domain, with interfaces that the learned potential PET-MAD proposed. The other methods are single points on that structure. The electrodes are strained onto the film, by amounts and in cells that can differ between members. An alloy is one ordered arrangement. A stack with an electrode of pure Fe, Co or Ni has collinear spin, and any other has no spin, even if it's magnetic. The barriers' changes on switching also miss our mark. Eight are a mean of 0.7 eV (130%) from measured ones, which is worse than guessing no change. SrRuO₃'s screening length on BaTiO₃ is 2.1 and 3.4 times two measured ones. An electrode twice as thick moved two stacks' changes by 0.05 eV (14 and 10%). Faces of nearly the same energy can have very different barriers, and the search can miss a lower one. Between HfO₂, Hf₀.₅Zr₀.₅O₂ and ZrO₂ on one electrode, beyond the usual shift between those films, 30% of the barriers differed by over 0.25 eV (14% of their mean), and the worst by 2.5 eV, which can reverse the change on switching. So such a difference may come from the face that was found, and not from the film or electrode."], "members": [{"member": "HfO₂", "note": "Its cell has 26 Å², with an electrode strained by up to 7%. It has doubts on a distorted electrode and spin.", "r²SCAN+rVV10": 1.13}, {"member": "Hf₀.₅Zr₀.₅O₂", "note": "Its cell has 26 Å², with an electrode strained by up to 7%. It has doubts on a distorted electrode and spin.", "r²SCAN+rVV10": 1.04}, {"member": "ZrO₂", "note": "Its cell has 27 Å², with an electrode strained by up to 6%. It has doubts on a distorted electrode and spin.", "r²SCAN+rVV10": 1.26}]}, {"quantity": "the top electrode's electron barrier with the polarisation pointing away from it, less that with it pointing towards it, in eV", "methods_and_checks": ["Each is a shorted, periodic stack at 0 K, relaxed in r²SCAN+rVV10 in VASP from one domain, with interfaces that the learned potential PET-MAD proposed. The other methods are single points on that structure. The electrodes are strained onto the film, by amounts and in cells that can differ between members. An alloy is one ordered arrangement. A stack with an electrode of pure Fe, Co or Ni has collinear spin, and any other has no spin, even if it's magnetic. A barrier is the distance from the Fermi level to the film's band edge, extrapolated to its outermost cations along the straight line of the electrostatic potential at its middle's atoms, whose slope is the field. In a polar (001) fluorite that line is fitted with a tail from each face, which falls to 31% a plane, so its field is the one that the middle would have without the faces' distortions. A cubic electrode on a perovskite starts from one registry in both polarities, and otherwise each polarity has its own lowest interfaces. A change in their bonding can outweigh the imperfect screening, and reverse the sign. The barriers' changes on switching also miss our mark. Eight are a mean of 0.7 eV (130%) from measured ones, which is worse than guessing no change. SrRuO₃'s screening length on BaTiO₃ is 2.1 and 3.4 times two measured ones. An electrode twice as thick moved two stacks' changes by 0.05 eV (14 and 10%). Faces of nearly the same energy can have very different barriers, and the search can miss a lower one. Between HfO₂, Hf₀.₅Zr₀.₅O₂ and ZrO₂ on one electrode, beyond the usual shift between those films, 30% of the barriers differed by over 0.25 eV (14% of their mean), and the worst by 2.5 eV, which can reverse the change on switching. So such a difference may come from the face that was found, and not from the film or electrode."], "members": [{"member": "HfO₂", "note": "Its cell has 26 Å², with an electrode strained by up to 7%. It has doubts on a distorted electrode and spin.", "r²SCAN+rVV10": -0.85, "PBEsol": -0.82, "LDA": -0.81, "RPBE": -0.83}, {"member": "Hf₀.₅Zr₀.₅O₂", "note": "Its cell has 26 Å², with an electrode strained by up to 7%. It has doubts on a distorted electrode and spin.", "r²SCAN+rVV10": -0.34, "PBEsol": -0.35, "LDA": -0.35, "RPBE": -0.36}, {"member": "ZrO₂", "note": "Its cell has 27 Å², with an electrode strained by up to 6%. It has doubts on a distorted electrode and spin.", "r²SCAN+rVV10": -1.38, "PBEsol": -1.36, "LDA": -1.37, "RPBE": -1.34}], "agreement": {"margin": 0.05, "all methods": {"on_each_member's_sign": {"agree": 3, "disagree": 0}, "on_each_pair's_order": {"agree": 3, "disagree": 0}}, "PBEsol against r²SCAN+rVV10": {"on_each_member's_sign": {"agree": 3, "disagree": 0}, "on_each_pair's_order": {"agree": 3, "disagree": 0}, "mean_difference": 0.0133, "mean_absolute_difference_as_percent_of_the_mean_size": 2.3, "mean_absolute_difference_in_changes_between_members_as_percent_of_their_mean_size": 3.8}, "LDA against r²SCAN+rVV10": {"on_each_member's_sign": {"agree": 3, "disagree": 0}, "on_each_pair's_order": {"agree": 3, "disagree": 0}, "mean_difference": 0.0133, "mean_absolute_difference_as_percent_of_the_mean_size": 2.3, "mean_absolute_difference_in_changes_between_members_as_percent_of_their_mean_size": 4.8}, "RPBE against r²SCAN+rVV10": {"on_each_member's_sign": {"agree": 3, "disagree": 0}, "on_each_pair's_order": {"agree": 3, "disagree": 0}, "mean_difference": 0.0133, "mean_absolute_difference_as_percent_of_the_mean_size": 3.1, "mean_absolute_difference_in_changes_between_members_as_percent_of_their_mean_size": 5.8}}}, {"quantity": "the top electrode's effective screening length, in Å", "methods_and_checks": ["Each is a shorted, periodic stack at 0 K, relaxed in r²SCAN+rVV10 in VASP from one domain, with interfaces that the learned potential PET-MAD proposed. The other methods are single points on that structure. The electrodes are strained onto the film, by amounts and in cells that can differ between members. An alloy is one ordered arrangement. A stack with an electrode of pure Fe, Co or Ni has collinear spin, and any other has no spin, even if it's magnetic. A barrier is the distance from the Fermi level to the film's band edge, extrapolated to its outermost cations along the straight line of the electrostatic potential at its middle's atoms, whose slope is the field. In a polar (001) fluorite that line is fitted with a tail from each face, which falls to 31% a plane, so its field is the one that the middle would have without the faces' distortions. The effective screening length is ε₀ times the barrier's change on switching, over the displacement field's. A cubic electrode on a perovskite starts from one registry in both polarities, and otherwise each polarity has its own lowest interfaces. A change in their bonding can outweigh the imperfect screening, and reverse the sign. The barriers' changes on switching also miss our mark. Eight are a mean of 0.7 eV (130%) from measured ones, which is worse than guessing no change. SrRuO₃'s screening length on BaTiO₃ is 2.1 and 3.4 times two measured ones. An electrode twice as thick moved two stacks' changes by 0.05 eV (14 and 10%). Faces of nearly the same energy can have very different barriers, and the search can miss a lower one. Between HfO₂, Hf₀.₅Zr₀.₅O₂ and ZrO₂ on one electrode, beyond the usual shift between those films, 30% of the barriers differed by over 0.25 eV (14% of their mean), and the worst by 2.5 eV, which can reverse the change on switching. So such a difference may come from the face that was found, and not from the film or electrode."], "members": [{"member": "HfO₂", "note": "Its cell has 26 Å², with an electrode strained by up to 7%. It has doubts on a distorted electrode and spin.", "r²SCAN+rVV10": -0.059}, {"member": "Hf₀.₅Zr₀.₅O₂", "note": "Its cell has 26 Å², with an electrode strained by up to 7%. It has doubts on a distorted electrode and spin.", "r²SCAN+rVV10": -0.026}, {"member": "ZrO₂", "note": "Its cell has 27 Å², with an electrode strained by up to 6%. It has doubts on a distorted electrode and spin.", "r²SCAN+rVV10": -0.084}]}, {"quantity": "the field along the polarisation, in MV/cm", "methods_and_checks": ["Each is a shorted, periodic stack at 0 K, relaxed in r²SCAN+rVV10 in VASP from one domain, with interfaces that the learned potential PET-MAD proposed. The other methods are single points on that structure. The electrodes are strained onto the film, by amounts and in cells that can differ between members. An alloy is one ordered arrangement. A stack with an electrode of pure Fe, Co or Ni has collinear spin, and any other has no spin, even if it's magnetic. A barrier is the distance from the Fermi level to the film's band edge, extrapolated to its outermost cations along the straight line of the electrostatic potential at its middle's atoms, whose slope is the field. In a polar (001) fluorite that line is fitted with a tail from each face, which falls to 31% a plane, so its field is the one that the middle would have without the faces' distortions. A cubic electrode on a perovskite starts from one registry in both polarities, and otherwise each polarity has its own lowest interfaces. A change in their bonding can outweigh the imperfect screening, and reverse the sign. The barriers' changes on switching also miss our mark. Eight are a mean of 0.7 eV (130%) from measured ones, which is worse than guessing no change. SrRuO₃'s screening length on BaTiO₃ is 2.1 and 3.4 times two measured ones. An electrode twice as thick moved two stacks' changes by 0.05 eV (14 and 10%). Faces of nearly the same energy can have very different barriers, and the search can miss a lower one. Between HfO₂, Hf₀.₅Zr₀.₅O₂ and ZrO₂ on one electrode, beyond the usual shift between those films, 30% of the barriers differed by over 0.25 eV (14% of their mean), and the worst by 2.5 eV, which can reverse the change on switching. So such a difference may come from the face that was found, and not from the film or electrode."], "members": [{"member": "HfO₂", "note": "Its cell has 26 Å², with an electrode strained by up to 7%. It has doubts on a distorted electrode and spin.", "r²SCAN+rVV10": 4.9, "PBEsol": 4.7, "LDA": 4.64, "RPBE": 4.78}, {"member": "Hf₀.₅Zr₀.₅O₂", "note": "Its cell has 26 Å², with an electrode strained by up to 7%. It has doubts on a distorted electrode and spin.", "r²SCAN+rVV10": 1.92, "PBEsol": 1.99, "LDA": 1.98, "RPBE": 2.04}, {"member": "ZrO₂", "note": "Its cell has 27 Å², with an electrode strained by up to 6%. It has doubts on a distorted electrode and spin.", "r²SCAN+rVV10": 7.84, "PBEsol": 7.78, "LDA": 7.81, "RPBE": 7.64}], "agreement": {"margin": 0.3, "all methods": {"on_each_member's_sign": {"agree": 3, "disagree": 0}, "on_each_pair's_order": {"agree": 3, "disagree": 0}}, "PBEsol against r²SCAN+rVV10": {"on_each_member's_sign": {"agree": 3, "disagree": 0}, "on_each_pair's_order": {"agree": 3, "disagree": 0}, "mean_difference": -0.0633, "mean_absolute_difference_as_percent_of_the_mean_size": 2.3, "mean_absolute_difference_in_changes_between_members_as_percent_of_their_mean_size": 4.6}, "LDA against r²SCAN+rVV10": {"on_each_member's_sign": {"agree": 3, "disagree": 0}, "on_each_pair's_order": {"agree": 3, "disagree": 0}, "mean_difference": -0.0767, "mean_absolute_difference_as_percent_of_the_mean_size": 2.4, "mean_absolute_difference_in_changes_between_members_as_percent_of_their_mean_size": 5.4}, "RPBE against r²SCAN+rVV10": {"on_each_member's_sign": {"agree": 3, "disagree": 0}, "on_each_pair's_order": {"agree": 3, "disagree": 0}, "mean_difference": -0.0667, "mean_absolute_difference_as_percent_of_the_mean_size": 3.0, "mean_absolute_difference_in_changes_between_members_as_percent_of_their_mean_size": 5.4}}}]}